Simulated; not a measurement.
{"formula": "RbTlO2", "space_group": "R-3m", "property": "spin–orbit splittings at the band edges", "method": {"name": "r²SCAN with spin–orbit coupling", "program": "dft", "known_error": "In our tests on 11 semiconductors with no atom heavier than tellurium, r²SCAN's split-off energies were typically 5% under the measured ones (in Carrier and Wei, arXiv:cond-mat/0403409), while its gaps are usually too narrow, and its spin splittings have had only one test against measurement (Sakano et al., arXiv:1205.3005)."}, "notes": ["The bands, and so the gap, were made self-consistent with spin–orbit coupling, with no atom moved.", "The crystal has an inversion, which with time reversal keeps every level twofold, so no band's spins are split.", "Coordinates of k are in the reciprocal axes of the conventional cell.", "The remaining notes are on the crystal's structure and ground state.", "The gap in r²SCAN is typically 20 to 30% too narrow, by our tests."], "values": {"r²SCAN_gap_without_the_coupling_eV": 1.29, "r²SCAN_gap_with_the_coupling_eV": 1.27, "valence_top_at": "zone-boundary point k = (0, 0, 1.5)", "conduction_bottom_at": "Γ", "valence_spin_splitting_meV": 0, "valence_spin_splitting_coefficient_α_eV_Å": 0, "conduction_spin_splitting_meV": 0, "conduction_spin_splitting_coefficient_α_eV_Å": 0}, "structure": {"cell": {"a": 3.484, "c": 19.192}, "sites": [["Rb", "3a", 0, 0, 0], ["Tl", "3b", 0, 0, 0.5], ["O", "6c", 0, 0, 0.2281]], "relaxed_in": "r²SCAN", "starting_structure": "a calculated one from the Materials Project"}, "ground_state": {"method": "r²SCAN", "program": "dft", "energy_above_hull_meV_per_atom": 0, "magnetic_order": "none"}, "notes_on_the_results": {"notes": ["Without the coupling, neither edge is a threefold level that lies clear of the other bands, so no split-off energy is given."]}, "run_times": {"this_property": ["r²SCAN+SOC single point with band energies (4 atoms, 196 k-points, with a search for the band edges over many further k-points): 8 s on 4 vCPUs (AMD EPYC)."]}}